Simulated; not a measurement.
{"formula": "In2S3", "space_group": "Cm", "property": "infrared spectrum", "method": {"name": "r²SCAN+rVV10, from the harmonic vibrations at Γ and the Born charges, with the response to a field in r²SCAN", "program": "dft", "known_error": "In our tests of r²SCAN on 200 measured infrared and Raman lines of 41 crystals, half of the frequencies were within 1.6% and nine in ten within 7%, soft ones worst, but no intensity was compared with a measurement."}, "notes": ["By symmetry, the optical modes are 8A′ + 4A″, seen in both Raman and infrared spectra.", "Only a few kinds of bond are examined in naming a mode's motion, so it may also stretch others.", "The lines are at their harmonic, transverse frequencies. Stability away from Γ wasn't calculated. Intensities are areas, averaged over directions and for a mole of the formula as it's written. A relative one has the largest as 100. Brackets give the direction of the field that is absorbed. Only the main shares of the kinetic energy are given.", "The remaining notes are on the crystal's structure and ground state.", "The gap in r²SCAN+rVV10 is typically 20 to 30% too narrow, by our tests."], "caution": "Some of these results are doubtful; see the notes after them.", "values": {"infrared_active_lines": 12, "strongest_line_cm-1": 238, "its_intensity_km_per_mol": 444, "total_intensity_km_per_mol": 1906, "highest_polar_longitudinal_frequency_cm-1": 331, "lines": [{"frequency_cm-1": 34, "symmetry": "A″ (∥ b)", "relative_intensity": 30, "raman_active": true, "kinetic_energy": "In 57%, S 43%"}, {"frequency_cm-1": 42, "symmetry": "A′ (⊥ b)", "relative_intensity": 0, "raman_active": true, "kinetic_energy": "In 80%, S 20%"}, {"frequency_cm-1": 62, "symmetry": "A″ (∥ b)", "relative_intensity": 40, "raman_active": true, "kinetic_energy": "S 69%, In 31%"}, {"frequency_cm-1": 87, "symmetry": "A′ (⊥ b)", "relative_intensity": 26, "raman_active": true, "kinetic_energy": "S 53%, In 47%"}, {"frequency_cm-1": 148, "symmetry": "A′ (⊥ b)", "relative_intensity": 27, "raman_active": true, "kinetic_energy": "S 60%, In 40%"}, {"frequency_cm-1": 238, "symmetry": "A″ (∥ b)", "relative_intensity": 100, "raman_active": true, "kinetic_energy": "S 75%, In 25%", "motion": "stretches In–S"}, {"frequency_cm-1": 252, "symmetry": "A′ (⊥ b)", "relative_intensity": 82, "raman_active": true, "kinetic_energy": "S 78%, In 22%", "motion": "stretches In–S"}, {"frequency_cm-1": 264, "symmetry": "A″ (∥ b)", "relative_intensity": 21, "raman_active": true, "kinetic_energy": "S 83%, In 17%", "motion": "stretches In–S"}, {"frequency_cm-1": 268, "symmetry": "A′ (⊥ b)", "relative_intensity": 68, "raman_active": true, "kinetic_energy": "S 70%, In 30%", "motion": "stretches In–S"}, {"frequency_cm-1": 278, "symmetry": "A′ (⊥ b)", "relative_intensity": 26, "raman_active": true, "kinetic_energy": "S 83%, In 17%", "motion": "stretches In–S"}, {"frequency_cm-1": 296, "symmetry": "A′ (⊥ b)", "relative_intensity": 5, "raman_active": true, "kinetic_energy": "S 89%"}, {"frequency_cm-1": 298, "symmetry": "A′ (⊥ b)", "relative_intensity": 2, "raman_active": true, "kinetic_energy": "S 86%"}]}, "structure": {"cell": {"a": 6.677, "b": 3.782, "c": 9.303, "beta": 104.37}, "sites": [["In", "2a", 0, 0, 0], ["In", "2a", 0.182, 0, 0.5982], ["S", "2a", 0.3723, 0, 0.1347], ["S", "2a", 0.5312, 0, 0.799], ["S", "2a", 0.8062, 0, 0.4641]], "relaxed_in": "r²SCAN+rVV10", "starting_structure": "a calculated one from the Alexandria database"}, "ground_state": {"method": "r²SCAN+rVV10", "program": "dft", "energy_above_hull_meV_per_atom": 27, "magnetic_order": "none"}, "notes_on_the_results": {"notes": ["The second strongest line, at 252 cm⁻¹, is 82% as strong as the strongest, so a small error could make them change places.", "The Born charges, as means over directions and each element's atoms, are 3.21 for In and −2.14 for S. A line's dipole needn't follow from the mean Born charges, since their principal values run from 2.14 to 3.98 for In and from −3.03 to −1.07 for S.", "In this method a strain lowers the structure's energy, so it is mechanically unstable, and these values are for it undistorted.", "The remaining notes are on the crystal's structure and ground state.", "The crystal lies 27 meV per atom above another structure of this formula, a measured one (COD 4000813) in space group I4_1/amd."]}, "run_times": {"this_property": ["r²SCAN+rVV10 finite-difference Γ-point phonons with their ground state (5 atoms, 144 k-points): 26 s on 16 vCPUs (AMD EPYC).", "r²SCAN DFPT permittivity and Born charges with their ground state (5 atoms, 144 k-points, further k-points of its own for the field's response): 18 s on 16 vCPUs (AMD EPYC).", "Together these used 12 vCPU-minutes."]}}